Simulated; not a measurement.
{"material": "amorphous SiO₂/largely crystalline HfO₂ with an oxide layer of 75% Al and 25% W", "family": "dipole layers between amorphous silica and largely crystalline hafnia", "design": {"dopant": "W", "codopant": "Al", "share": 75}, "added_cations_1e14_per_cm2": {"Al": 5.44, "W": 1.81}, "method": "Learned potentials made this structure. NEP89 quenched the two films, and PET-MAD relaxed them, and then, with every mass set to 25 u, melted the middle of the stack at 5000 K, held it at 3200 K for 4.5 ps, cooled it to 1400 K in 9 ps and then to 100 K, and relaxed it. r²SCAN at 500 eV (PAW, Γ point, dipole correction) then relaxed it for up to 12 steps, towards 0.12 eV/Å. Atoms tagged 0 stayed where the potentials put them, and those tagged 2 moved as one body. The undoped stacks' and crystalline oxides' values were calculated beforehand in the DFT code, with the same PAW files. A threshold shift is the vacuum step of a blank, which is the same stack with a layer of HfO₂, less this stack's.", "check_against_measurements": "This method missed its check: for six elements, differences between mean shifts were 0.32 V off, where 0.25 was allowed and predicting no change gives 0.44. That supports a large change's direction, and not its size. The other quantities are unchecked. Measured with Al alone, in other stacks: +40 mV for each 10¹⁴/cm² (Suarez-Segovia et al., IEEE Electron Device Letters), and +0.12 V for 0.56 nm of its oxide (Zheng et al., IEEE Transactions on Electron Devices, 2022). No measured shift was compared for W.", "limits": "There is no silicon channel, gate metal or fixed charge, and the layer was put at the interface by hand. The potentials have no explicit long-range electrostatics. PET-MAD's energies favour large dipoles more than r²SCAN's do, so it probably exaggerates differences between layers. The slab's free faces can set its gap. The melt's height is fixed by an assumed volume for each oxide, which the added thickness mostly repeats.", "note": "This is one small glass. Its step scatters from glass to glass by 0.6 to 1.2 V, depending on the layer, so only the mean of many is a prediction. A state's shares are as the DFT code divides it among the atoms, and another division would give other shares.", "zero_of_the_shifts": "The blank only adds HfO₂ to HfO₂, which should shift nothing, yet its vacuum step lies 0.26 ± 0.05 V from that of the stack with no layer, for an unknown cause. So the zero of these shifts is unsure by about that much, and those from the blank were mostly more negative than the measured ones.", "threshold_shift_of_all_cells_V": {"mean": 0.065, "standard_error": 0.077, "cells": 125, "mean_from_the_stack_with_no_layer": 0.329}, "r2SCAN": {"vacuum_step_hafnia_less_silica_eV": -1.65, "slab_gap_eV": 3.238, "highest_filled_state_shares": {"O": 0.95, "Si": 0.02, "Hf": 0.01, "Al": 0.01, "W": 0.0}, "lowest_empty_state_shares": {"O": 0.42, "Si": 0.01, "Hf": 0.04, "Al": 0.01, "W": 0.53}, "threshold_shift_V": 0.674, "largest_force_left_eV_per_angstrom": 0.095, "dopants": {"Al": {"effective_coordination_number": 4.22, "oxygen_bond_angstrom": 1.786, "share_of_its_oxygens_on_Si": 0.5, "share_of_its_oxygens_on_Hf": 0.41}, "W": {"effective_coordination_number": 4.39, "oxygen_bond_angstrom": 1.816, "share_of_its_oxygens_on_Si": 0.22, "share_of_its_oxygens_on_Hf": 0.44}}, "Si_O_Si_bridges": 41, "oxygens_on_one_Si": 14, "O_O_bonds": 0}, "structure_from_the_learned_potentials": {"cell_angstrom": [10.5, 10.5, 29.0], "elements": "O O O O O O Si O Si Si Si O O O O O Si Si Si O O O O O O Si Si Si O O O Si O O O O Si O O O O Si O O O O Si Si O O Si Si O O Si O O O O O Si Si Si Si O O O Si O O O Si O O Hf O O Hf O Hf O O O Hf O Hf O O O O Hf O Hf Hf Hf Hf O O O O O O Hf O O O Hf O Hf O O O O Hf O O Hf Hf O O O Hf O O Hf O Hf O O O Hf Hf O O O Hf Hf O O O O Hf O O Al Al W O O O O O O O O Al Al O O O O Al O O Al O W", "tags": "10111001101101000101001001100010000101111001000010001111001111100101010121112212222122111221211121121122211112112222121221122112211122122111222111111111111111111111111", "positions_angstrom": [[7.667, 2.622, 9.849], [5.072, 6.774, 6.56], [4.566, 7.132, 10.053], [8.021, 4.294, 11.792], [0.252, 8.537, 11.992], [7.881, 7.636, 6.223], [1.552, 8.604, 6.565], [6.804, 7.651, 11.087], [4.448, 5.51, 9.718], [4.148, 9.952, 6.398], [8.332, 0.291, 11.706], [1.886, 6.767, 12.746], [2.979, 3.093, 6.467], [3.943, 3.992, 13.629], [3.766, 5.393, 8.29], [9.77, 1.144, 8.655], [4.413, 2.364, 6.699], [6.564, 6.142, 16.927], [8.202, 1.289, 9.058], [3.727, 4.609, 10.842], [1.189, 4.68, 8.049], [5.832, 3.13, 6.391], [2.017, 0.052, 12.227], [2.469, 7.542, 7.43], [9.342, 5.638, 5.502], [0.687, 7.035, 11.648], [3.629, 10.394, 11.902], [9.357, 4.074, 5.948], [6.7, 7.83, 8.414], [0.802, 9.751, 7.429], [1.004, 6.644, 10.075], [0.252, 5.694, 8.91], [4.373, 0.968, 5.85], [9.897, 6.681, 7.91], [2.63, 5.498, 5.967], [6.105, 5.409, 9.544], [3.447, 0.871, 8.852], [7.618, 1.663, 12.233], [0.783, 9.845, 9.961], [5.679, 3.311, 11.761], [9.923, 6.117, 12.089], [7.42, 2.819, 6.671], [1.883, 1.278, 8.669], [5.149, 5.937, 12.545], [0.444, 3.66, 5.861], [4.423, 2.023, 8.287], [1.805, 4.212, 6.592], [0.62, 0.262, 8.668], [7.976, 9.545, 12.555], [3.784, 10.035, 7.99], [9.432, 7.019, 6.37], [6.34, 7.835, 6.837], [4.429, 0.633, 13.125], [9.902, 4.678, 9.908], [6.247, 7.06, 9.744], [0.707, 6.186, 15.074], [8.34, 2.939, 5.262], [7.462, 1.465, 7.604], [3.465, 6.697, 14.825], [3.818, 0.593, 10.419], [4.624, 4.458, 12.237], [9.537, 4.686, 11.485], [1.85, 7.032, 14.354], [3.541, 6.37, 7.015], [8.438, 3.956, 7.347], [7.927, 0.086, 10.11], [2.795, 9.296, 5.693], [7.185, 2.965, 11.366], [5.598, 9.187, 6.273], [9.949, 0.573, 11.839], [0.24, 7.899, 5.826], [0.655, 10.035, 11.557], [7.628, 3.0, 21.719], [6.986, 10.158, 15.036], [9.052, 6.383, 18.976], [10.072, 10.378, 15.859], [7.627, 10.001, 21.72], [3.789, 1.246, 22.216], [8.874, 2.064, 14.766], [1.124, 6.495, 23.312], [7.671, 1.248, 23.677], [10.156, 6.497, 21.918], [10.155, 2.997, 21.92], [4.438, 4.682, 18.12], [2.418, 4.746, 23.688], [1.124, 2.995, 23.312], [8.636, 8.137, 19.901], [3.628, 6.541, 18.139], [8.911, 1.271, 20.09], [7.671, 4.747, 23.675], [6.378, 2.994, 23.306], [3.592, 8.363, 19.958], [9.041, 4.746, 22.204], [2.28, 2.774, 19.654], [2.116, 6.768, 19.572], [7.588, 9.908, 19.586], [10.478, 1.246, 23.732], [8.651, 4.683, 19.952], [5.64, 5.069, 16.059], [5.231, 1.245, 23.738], [0.424, 5.92, 18.913], [4.205, 9.294, 15.786], [1.124, 9.994, 23.312], [10.477, 4.747, 23.734], [2.377, 6.499, 21.73], [3.212, 4.683, 19.879], [10.155, 1.346, 18.469], [3.219, 1.547, 15.715], [4.728, 0.576, 15.064], [10.154, 9.995, 21.921], [9.132, 4.766, 14.95], [5.956, 9.433, 18.607], [4.902, 9.995, 21.925], [6.378, 6.494, 23.305], [2.418, 1.249, 23.689], [5.231, 8.244, 23.737], [4.32, 8.488, 17.884], [9.041, 1.246, 22.204], [3.611, 1.321, 20.15], [2.376, 3.0, 21.729], [7.628, 6.499, 21.719], [7.598, 2.93, 19.544], [8.568, 10.392, 17.908], [2.419, 8.248, 23.686], [3.79, 8.245, 22.215], [10.055, 7.776, 16.924], [5.006, 1.249, 18.483], [5.231, 4.745, 23.737], [7.67, 8.247, 23.674], [6.473, 1.152, 19.816], [2.111, 9.932, 19.637], [8.0, 0.826, 16.211], [10.477, 8.244, 23.734], [4.902, 2.995, 21.925], [0.836, 10.305, 17.96], [6.378, 9.994, 23.306], [9.042, 8.245, 22.204], [8.218, 6.12, 16.988], [8.555, 2.474, 17.761], [8.557, 7.61, 14.638], [4.902, 6.494, 21.923], [3.789, 4.745, 22.216], [2.376, 10.002, 21.73], [1.007, 8.35, 19.991], [2.34, 2.82, 16.538], [9.47, 6.515, 15.535], [9.995, 3.373, 14.341], [5.886, 8.109, 13.7], [5.816, 7.535, 16.48], [0.977, 3.08, 15.231], [6.003, 1.338, 16.653], [3.561, 10.348, 18.166], [2.139, 8.358, 17.489], [1.01, 1.224, 20.012], [3.546, 2.713, 18.061], [4.108, 4.961, 15.045], [5.296, 7.635, 12.05], [1.545, 8.594, 14.867], [4.038, 8.853, 11.946], [3.171, 4.399, 16.397], [1.066, 2.741, 17.904], [4.844, 7.872, 15.018], [6.187, 5.857, 18.458], [10.342, 3.612, 12.538], [7.512, 8.777, 13.99], [5.814, 3.304, 18.799], [0.694, 9.056, 16.488]]}, "structure_after_r2SCAN": {"cell_angstrom": [10.5, 10.5, 29.0], "elements": "O O O O O O Si O Si Si Si O O O O O Si Si Si O O O O O O Si Si Si O O O Si O O O O Si O O O O Si O O O O Si Si O O Si Si O O Si O O O O O Si Si Si Si O O O Si O O O Si O O Hf O O Hf O Hf O O O Hf O Hf O O O O Hf O Hf Hf Hf Hf O O O O O O Hf O O O Hf O Hf O O O O Hf O O Hf Hf O O O Hf O O Hf O Hf O O O Hf Hf O O O Hf Hf O O O O Hf O O Al Al W O O O O O O O O Al Al O O O O Al O O Al O W", "tags": "10111001101101000101001001100010000101111001000010001111001111100101010121112212222122111221211121121122211112112222121221122112211122122111222111111111111111111111111", "positions_angstrom": [[7.672, 2.622, 9.842], [5.072, 6.774, 6.56], [4.592, 7.08, 10.072], [8.004, 4.287, 11.788], [0.248, 8.507, 11.983], [7.881, 7.636, 6.223], [1.552, 8.604, 6.565], [6.813, 7.567, 11.092], [4.47, 5.465, 9.699], [4.148, 9.952, 6.398], [8.327, 0.27, 11.697], [1.874, 6.706, 12.711], [2.979, 3.093, 6.467], [3.861, 3.89, 13.553], [3.766, 5.393, 8.29], [9.77, 1.144, 8.655], [4.413, 2.364, 6.699], [6.508, 6.014, 16.828], [8.202, 1.289, 9.058], [3.725, 4.541, 10.782], [1.189, 4.68, 8.049], [5.832, 3.13, 6.391], [2.014, 0.019, 12.215], [2.469, 7.542, 7.43], [9.342, 5.638, 5.502], [0.675, 7.007, 11.63], [3.619, 10.354, 11.869], [9.357, 4.074, 5.948], [6.7, 7.83, 8.414], [0.802, 9.751, 7.429], [1.006, 6.63, 10.064], [0.252, 5.694, 8.91], [4.373, 0.968, 5.85], [9.897, 6.681, 7.91], [2.63, 5.498, 5.967], [6.122, 5.37, 9.496], [3.447, 0.871, 8.852], [7.627, 1.652, 12.216], [0.767, 9.837, 9.957], [5.672, 3.268, 11.736], [9.914, 6.085, 12.07], [7.42, 2.819, 6.671], [1.883, 1.278, 8.669], [5.081, 5.866, 12.529], [0.444, 3.66, 5.861], [4.423, 2.023, 8.287], [1.805, 4.212, 6.592], [0.62, 0.262, 8.668], [7.943, 9.521, 12.528], [3.784, 10.035, 7.99], [9.432, 7.019, 6.37], [6.34, 7.835, 6.837], [4.443, 0.587, 13.07], [9.874, 4.68, 9.878], [6.275, 7.014, 9.727], [0.667, 6.093, 15.024], [8.34, 2.939, 5.262], [7.462, 1.465, 7.604], [3.419, 6.601, 14.784], [3.817, 0.579, 10.408], [4.581, 4.384, 12.195], [9.52, 4.663, 11.451], [1.813, 6.946, 14.321], [3.541, 6.37, 7.015], [8.438, 3.956, 7.347], [7.924, 0.082, 10.102], [2.795, 9.296, 5.693], [7.185, 2.95, 11.356], [5.598, 9.187, 6.273], [9.942, 0.541, 11.86], [0.24, 7.899, 5.826], [0.647, 10.007, 11.553], [7.535, 2.891, 21.604], [6.904, 10.051, 14.975], [8.962, 6.268, 18.88], [9.996, 10.271, 15.782], [7.534, 9.892, 21.604], [3.696, 1.138, 22.101], [8.823, 1.963, 14.681], [1.031, 6.387, 23.196], [7.578, 1.14, 23.561], [10.063, 6.389, 21.802], [10.062, 2.888, 21.804], [4.362, 4.574, 18.023], [2.325, 4.637, 23.572], [1.031, 2.887, 23.197], [8.551, 8.032, 19.787], [3.576, 6.432, 18.042], [8.831, 1.17, 19.976], [7.578, 4.639, 23.559], [6.285, 2.886, 23.191], [3.51, 8.256, 19.858], [8.948, 4.638, 22.088], [2.189, 2.666, 19.541], [2.025, 6.669, 19.444], [7.505, 9.803, 19.472], [10.385, 1.137, 23.617], [8.585, 4.563, 19.848], [5.584, 4.951, 15.951], [5.138, 1.136, 23.622], [0.333, 5.808, 18.808], [4.145, 9.175, 15.718], [1.031, 9.886, 23.197], [10.384, 4.638, 23.618], [2.284, 6.391, 21.615], [3.125, 4.573, 19.771], [10.076, 1.242, 18.355], [3.134, 1.421, 15.643], [4.661, 0.464, 15.01], [10.061, 9.887, 21.805], [9.091, 4.676, 14.829], [5.88, 9.317, 18.504], [4.809, 9.887, 21.809], [6.285, 6.386, 23.19], [2.326, 1.14, 23.573], [5.138, 8.136, 23.622], [4.244, 8.38, 17.797], [8.948, 1.138, 22.089], [3.526, 1.224, 20.042], [2.283, 2.892, 21.614], [7.536, 6.391, 21.604], [7.512, 2.824, 19.436], [8.486, 10.292, 17.802], [2.326, 8.14, 23.57], [3.697, 8.137, 22.099], [9.968, 7.68, 16.836], [4.917, 1.148, 18.392], [5.138, 4.637, 23.622], [7.577, 8.139, 23.558], [6.395, 1.044, 19.706], [2.023, 9.818, 19.532], [7.915, 0.739, 16.122], [10.384, 8.136, 23.619], [4.809, 2.887, 21.809], [0.75, 10.191, 17.87], [6.285, 9.886, 23.191], [8.949, 8.137, 22.088], [8.162, 5.99, 16.887], [8.465, 2.37, 17.654], [8.5, 7.52, 14.563], [4.81, 6.386, 21.807], [3.696, 4.637, 22.1], [2.283, 9.893, 21.614], [0.927, 8.239, 19.914], [2.266, 2.717, 16.438], [9.416, 6.416, 15.444], [9.942, 3.269, 14.234], [5.838, 8.028, 13.632], [5.775, 7.416, 16.4], [0.925, 3.002, 15.126], [5.91, 1.253, 16.557], [3.477, 10.237, 18.066], [2.034, 8.218, 17.456], [0.92, 1.125, 19.903], [3.457, 2.602, 17.957], [4.048, 4.862, 14.96], [5.248, 7.56, 11.985], [1.507, 8.509, 14.805], [4.016, 8.81, 11.89], [3.109, 4.292, 16.302], [0.982, 2.637, 17.785], [4.806, 7.769, 14.947], [6.137, 5.72, 18.359], [10.328, 3.542, 12.44], [7.461, 8.689, 13.917], [5.724, 3.186, 18.704], [0.618, 8.953, 16.409]]}, "run_times": ["melt and quench of 2 cells with the learned potential PET-MAD, 64 runs (167 atoms): 2,477 to 5,431 s each on 4 vCPUs (AMD EPYC, Intel Xeon).", "r²SCAN relaxation, 128 runs (167 atoms): 90 to 1,024 s each on 16 vCPUs (AMD EPYC, Intel Xeon).", "HSE06 single point, 4 runs (167 atoms): 403 to 511 s each on 16 vCPUs (AMD EPYC)."]}